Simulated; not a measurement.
{"formula": "MgZnTe2", "space_group": "I-42d", "property": "band gap", "method": {"name": "HSE06, without phonons or spin–orbit coupling, but for the values that name the coupling", "program": "dft", "known_error": "In our tests on 150 semiconductors to which it gave 1 to 4 eV, HSE06 missed the measured gap by 0.3 eV on average, and was up to about 1 eV too narrow in ionic ones."}, "notes": ["The change that spin–orbit coupling makes to the gap is from HSE06 made self-consistent with it.", "In our tests on 16 gaps under 4 eV, HSE06 with the coupling was 0.2 eV narrower than measured on average, and it can be 1 eV narrower in an ionic crystal."], "structure": {"cell": {"a": 6.288, "c": 12.424}, "sites": [["Mg", "4a", 0, 0, 0], ["Zn", "4b", 0, 0, 0.5], ["Te", "8d", 0.2686, 0.25, 0.125]], "relaxed_in": "r²SCAN+rVV10", "starting_structure": "a calculated one from the Alexandria database"}, "values": {"band_gap_eV": 2.79, "gap_type": "direct", "valence_top_at": "Γ", "conduction_bottom_at": "Γ", "least_direct_gap_eV": 2.79, "band_gap_with_spin_orbit_eV": 2.5, "least_direct_gap_with_spin_orbit_eV": 2.5}, "ground_state": {"method": "r²SCAN+rVV10", "program": "dft", "energy_above_hull_meV_per_atom": 16, "band_gap_eV": 2.44, "band_gap_with_spin_orbit_eV": 2.18, "magnetic_order": "none"}, "run_times": {"this_property": ["HSE06 single point with band energies (8 atoms, 75 k-points, bands at 3 k-points): 56 s on 16 vCPUs (AMD EPYC).", "HSE06 single point (8 atoms, 16 k-points): 14 s on 16 vCPUs (AMD EPYC).", "HSE06+SOC single point (8 atoms, 16 k-points): 77 s on 16 vCPUs (Intel Xeon).", "Together these used 39 vCPU-minutes."]}}